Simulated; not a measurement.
{"formula": "NbV2W", "space_group": "P4/mmm", "property": "Bader charges", "method": {"name": "r²SCAN, with Bader's analysis of the density", "program": "our DFT code", "known_error": "In our tests on over 100 crystals, our DFT code's and VASP's mean charges of an element differed by 0.01 e in the median, and by about 0.3 e at most, in perchlorates, where our DFT code's match a calculation with all the electrons."}, "notes": ["A Bader charge is not an oxidation state: in a salt it's usually smaller, and in an alloy it also counts how the atoms share the space.", "Our own script averages the atoms' charges, and gives any maximum of the density on a bond between two like atoms of a non-metal or metalloid to those atoms.", "Electrons between the atoms, as in an electride, count as an atom's unless the density has a maximum there.", "The values leave out spin–orbit coupling."], "caution": "The crystal's structure or ground state is in some doubt; see the notes after the results.", "values": {"mean_charges_e": {"Nb": -0.05, "V": 0.48, "W": -0.91}, "mean_basin_volumes_Å3": {"Nb": 17.5, "V": 11.5, "W": 19.7}}, "structure": {"cell": {"a": 3.101, "c": 6.271}, "sites": [["Nb", "1a", 0, 0, 0], ["V", "2h", 0.5, 0.5, 0.2605], ["W", "1b", 0, 0, 0.5]], "relaxed_in": "r²SCAN", "starting_structure": "a calculated one from the Alexandria database"}, "ground_state": {"method": "r²SCAN", "program": "our DFT code", "energy_above_hull_meV_per_atom": 80, "magnetic_order": "antiferromagnetic", "kind_of_order_is_decided_in_this_method": false}, "notes_on_the_results": {"notes": ["The remaining notes are on the crystal's structure and ground state.", "The magnetic order is undecided, since the lowest states are too close to rank with confidence. DFT often gives a metal weak moments that the real one lacks, so this one's may not be real."]}, "run_times": {"this_property": ["Our DFT code, r²SCAN single point with Bader charges (8 atoms, 1,944 k-points, spin-polarised): 35 s on 16 vCPUs (Intel Xeon)."]}}